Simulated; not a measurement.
{"formula": "NbSbO4", "space_group": "Pna2_1", "property": "point defect", "of": {"defect": "interstitial H"}, "method": {"name": "DD-RSH-CAM supercell at one k-point, with the atoms held where r²SCAN left them after a search in PBEsol, and corrected for its size", "program": "VASP 6.6.1, with our DFT code for the band gap and the permittivities, and pydefect 0.10.1 for the correction", "known_error": "Hydrogen's levels were 0.13 eV from measured ones on average in eight semiconductors, though in wide gaps it came out deep where a shallow state is also seen."}, "notes": ["Charges from +1 to −1 were calculated, in a supercell of 96 atoms whose images lie 11.1 Å apart. There, at one mean-value k-point, away from Γ, VASP relaxed twelve defect structures with PBEsol, and then, with r²SCAN, the best at each charge that the defect held. A relaxation stops, often at its first step in the second functional, once it is predicted to gain under 4 meV more in the first or 8 meV in the second, and that gain is counted. One that runs out of steps may have up to 50 meV left. The size correction (after Kumagai and Oba) uses a static permittivity of 28 to 127 by axis.", "Only its likeliest places were calculated, so a lower one may have been missed. Only the nearest neighbours are listed, so longer bonds may be left out.", "The remaining notes are on the crystal's structure and ground state.", "The gap in r²SCAN is typically 20 to 30% too narrow, by our tests."], "caution": "Some of these results are doubtful; see the notes after them.", "values": {"host_band_gap_eV": 4.3, "stable_charges": [1, 0, -1], "transition_levels": [{"charges": "+1/0", "above_valence_band_eV": 3.43, "below_conduction_band_eV": 0.87}, {"charges": "0/-1", "above_valence_band_eV": 3.87, "below_conduction_band_eV": 0.43}]}, "structure": {"cell": {"a": 5.567, "b": 4.93, "c": 11.915}, "sites": [["Nb", "4a", 0.1066, 0.014, 0], ["Sb", "4a", 0.0405, 0.4521, 0.253], ["O", "4a", 0.0768, 0.7025, 0.4361], ["O", "4a", 0.138, 0.2188, 0.5373], ["O", "4a", 0.1474, 0.8343, 0.8359], ["O", "4a", 0.1729, 0.1667, 0.1462]], "relaxed_in": "r²SCAN", "starting_structure": "a measured one from the Crystallography Open Database"}, "ground_state": {"method": "r²SCAN", "program": "our DFT code", "energy_above_hull_meV_per_atom": 0, "magnetic_order": "none"}, "notes_on_the_results": {"notes": ["VASP then ran DD-RSH-CAM on four of the defect's structures and on the perfect cell, with the atoms held. Those are the states that were stable in r²SCAN or might become so, and the hybrid hasn't tested any other charge. The valence-band top is the perfect cell's highest level, moved by r²SCAN's step from its k-point to the true top, and the gap of 4.3 eV is DD-RSH-CAM's by our DFT code. These values leave out spin–orbit coupling, which narrows the ground state's gap by 0.02 eV. DD-RSH-CAM's share of exact exchange falls from 100% at short range to 18% at long range, which is the inverse of the crystal's electronic permittivity, and is half way between at 0.4 Å. Where a band edge is made of d levels whose shell isn't full, DD-RSH-CAM's gap can be far too wide: by 1 to 3 eV in the monoxides from MnO to NiO (Liu et al., 2020, J. Phys.: Condens. Matter 32, 015502). In our tests it is 0.7 eV too wide in TiO₂, whose shell is empty, and in LiCoO₂, whose cobalt has no moment, it is 6.5 eV where HSE06 gives 4.2.", "As the Fermi level rises through the gap, the defect's charge goes from +1 to 0, then −1. (+1/0) lies 3.43 eV above the valence-band top and 0.87 eV below the conduction-band bottom. (0/−1) lies 3.87 eV above the valence-band top and 0.43 eV below the conduction-band bottom.", "Counting from the valence-band top, the study from r²SCAN's energies, in HSE06's gap of 3.7 eV, has (+1/−1) at 2.99 eV. That puts (+1/−1) 0.74 eV below HSE06's conduction-band bottom.", "At a charge of +1, it has 1 O at 0.98 Å. At a charge of 0, with one unpaired electron and 52% of the atoms' spin on two Nb, it has 1 O at 0.97 Å. At a charge of −1, it has 2 Sb at 1.84 to 1.95 Å.", "At a charge of −1, DD-RSH-CAM leaves a force of 1.1 eV/Å, net of any in the perfect cell, on an atom, so that state might gain up to some tenths of an eV by relaxing."]}, "run_times": {"this_property": ["Our DFT code, r²SCAN DFPT permittivity and Born charges with their ground state (24 atoms, 24 k-points, further k-points of its own for the field's response): 39 s on 16 vCPUs (AMD EPYC).", "Our DFT code, RPA@r²SCAN dielectric matrix at one q-point with its ground state (24 atoms, 4 k-points, 1,364 empty bands, 150 eV screening cutoff): 2.0 min on 16 vCPUs (AMD EPYC).", "Our DFT code, DD-RSH-CAM single point (24 atoms, 24 k-points): 1.8 min on 16 vCPUs (AMD EPYC).", "Our DFT code, DD-RSH-CAM's screened stand-in single point with band energies (24 atoms, 24 k-points, bands at 1 k-point): 1.9 min on 16 vCPUs (AMD EPYC).", "Our DFT code, r²SCAN single point (24 atoms, 24 k-points): 15 s on 4 vCPUs (AMD EPYC).", "Our DFT code, HSE06 single point (24 atoms, 24 k-points): 84 s on 16 vCPUs (AMD EPYC).", "Our DFT code, HSE06 single point with band energies (24 atoms, 24 k-points, bands at 1 k-point): 95 s on 16 vCPUs (AMD EPYC).", "Our DFT code, r²SCAN single point with band energies (24 atoms, 64 k-points, bands at 4 k-points): 27 s on 4 vCPUs (AMD EPYC).", "Our DFT code, r²SCAN DFPT Γ-point phonons, permittivity and Born charges with their ground state (24 atoms, 24 k-points, further k-points of its own for the field's response): 3.2 min on 16 vCPUs (Intel Xeon).", "Our DFT code, r²SCAN DFPT Γ-point phonons with their ground state (24 atoms, 120 k-points): 7.3 min on 16 vCPUs (Intel Xeon).", "pydefect, finite-size charge corrections, 20 runs: 2 to 5 s each on 4 vCPUs (AMD EPYC), summing to 56 s.", "Its runs, timed or not, include those on the perfect crystal, and the semilocal search for the defect's structures."]}}